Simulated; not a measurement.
{"formula": "NaAlOS", "space_group": "Pmc2_1", "property": "electric field gradients and quadrupole couplings", "method": {"name": "r²SCAN", "program": "dft", "known_error": "In our tests on 74 crystals, 83 quadrupole couplings of various elements lay typically 10% from the measured ones, and within 25% four times in five, though small ones can be far off."}, "notes": ["The gradients are for atoms at rest. Vzz is the tensor's principal value of largest size. A coupling is the size of eQVzz/h, for the isotope's tabulated quadrupole moment Q (Stone, IAEA, INDC(NDS)-0833, 2021).", "The remaining notes are on the crystal's structure and ground state.", "The gap in r²SCAN is typically 20 to 30% too narrow, by our tests."], "caution": "Some of these results are doubtful; see the notes after them.", "values": {"sites": {"Na": {"Vzz_1e21_V_per_m2": -0.83, "asymmetry": 0.63, "isotope": "23Na", "quadrupole_coupling_size_MHz": 2.08, "highest_NQR_line_MHz": 1.11}, "Al": {"Vzz_1e21_V_per_m2": -2.82, "asymmetry": 0.34, "Vzz_axis": "at 29° to its shortest bond (to O)", "isotope": "27Al", "quadrupole_coupling_size_MHz": 10.0, "highest_NQR_line_MHz": 2.94}, "O": {"Vzz_1e21_V_per_m2": 3.77, "asymmetry": 0.65, "isotope": "17O", "quadrupole_coupling_size_MHz": 2.33, "highest_NQR_line_MHz": 0.654}, "S": {"Vzz_1e21_V_per_m2": -5.64, "asymmetry": 0.88, "isotope": "33S", "quadrupole_coupling_size_MHz": 9.46, "highest_NQR_line_MHz": 5.31}}}, "structure": {"cell": {"a": 3.635, "b": 7.071, "c": 5.508}, "sites": [["Na", "2a", 0, 0.2035, 0], ["Al", "2b", 0.5, 0.3845, 0.416], ["O", "2b", 0.5, 0.4138, 0.0988], ["S", "2a", 0, 0.2026, 0.5061]], "relaxed_in": "r²SCAN", "starting_structure": "a calculated one from the Open Quantum Materials Database"}, "ground_state": {"method": "r²SCAN", "program": "dft", "energy_above_hull_meV_per_atom": 60, "magnetic_order": "none"}, "notes_on_the_results": {"notes": ["By Löwdin's projections, Al's p orbital along the axis of Vzz holds 0.44 electrons, and the two across it 0.49 each on average. These counts move charge from anions to cations, so they compare only between sites with like neighbours, and to about 0.03 electron. In our tests an imbalance of under 0.2 electron followed the gradient poorly.", "Where the asymmetry is near 1, Vzz's sign and axis say little."]}, "run_times": {"this_property": ["r²SCAN single point with electric field gradients (8 atoms, 280 k-points): 5 s on 4 vCPUs (AMD EPYC).", "r²SCAN single point (8 atoms, 280 k-points): 6 s on 4 vCPUs (AMD EPYC).", "Together these used 44 vCPU-seconds."]}}